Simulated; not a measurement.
{"formula": "BaSrGaGeN", "space_group": "P2_1/m", "property": "dielectric response", "method": {"name": "r²SCAN perturbation theory for the field, and r²SCAN+rVV10 finite displacements for the vibrations, at 0 K", "program": "dft", "known_error": "In our tests against measurements, in r²SCAN, electronic permittivities were typically 5% off (81 crystals)."}, "caution": "Some of these results are doubtful; see the notes after them.", "values": {"static_permittivity": null, "electronic_permittivity": null, "ionic_permittivity": null, "refractive_index": null, "principal_refractive_indices": null, "birefringence": null, "reflectance_below_the_gap": null, "electronic_polarisability_Å3_per_formula_unit": null, "static_permittivity_tensor": null, "electronic_permittivity_tensor": null, "born_charges_e": null, "infrared_active_frequencies_cm-1": null, "permittivity_that_each_adds": null, "other_optical_frequencies_cm-1": null, "highest_polar_longitudinal_frequency_cm-1": null}, "structure": {"cell": {"a": 7.057, "b": 4.111, "c": 9.007, "beta": 108.74}, "sites": [["Ba", "2e", 0.2078, 0.25, 0.4621], ["Sr", "2e", 0.1854, 0.25, 0.881], ["Ga", "2e", 0.5362, 0.25, 0.236], ["Ge", "2e", 0.6692, 0.25, 0.8103], ["N", "2e", 0.8179, 0.25, 0.3172]], "relaxed_in": "r²SCAN+rVV10", "starting_structure": "a calculated one from the Open Quantum Materials Database"}, "ground_state": {"method": "r²SCAN+rVV10", "program": "dft", "energy_above_hull_meV_per_atom": 19, "magnetic_order": "none"}, "notes_on_the_results": {"notes": ["The numbers that follow are only as calculated, and are too unsure to count as results. In r²SCAN+rVV10 the gap is only 0.08 eV, under our limit of 0.1 eV, below which the response to a field may not be converged.", "Electronic permittivity ε∞, with the ions held: 18.51 along b, and from 9.26 to 10.32 in the plane of a and c, with a mean of 12.70. Well below the gap and above the vibrations, the mean gives a refractive index of 3.563, and the birefringence is 1.260. The least direct gap is only 0.59 eV in r²SCAN+rVV10, whose gaps are usually too narrow, so the electronic permittivity and the figures that grow with it may be too large. In our tests r²SCAN's ε∞ was 7% above measurement in GaAs, but 29% in Cu₂O, whose band edge has d states.", "Born charges in e, as means over directions: Ba +2.97 (principal values +2.54, +2.82 and +3.55), Sr +2.25, Ga +1.97 (principal values +0.51, +1.51 and +3.90), Ge −3.26 (principal values −5.04, −2.71 and −2.03), N −3.93 (principal values −5.08, −3.61 and −3.11).", "Static permittivity, with the ions free and the cell held: 34.4 along b, and from 17.1 to 24.0 in the plane of a and c, with a mean of 25.1. Of the 12.4 that the ions add to the mean permittivity, 2.85 comes from the vibration at 244 cm⁻¹ (kinetic energy 86% N and 13% Ga), 2.66 from that at 100 cm⁻¹ (72% Ge and 27% Ba) and 1.74 from that at 129 cm⁻¹ (45% Ge, 30% Sr, 13% Ba and 11% Ga). The lowest vibration that adds 0.1 or more is at 76 cm⁻¹ (62% Ba and 24% Sr), and adds 0.65. The polar vibrations' mean frequency, weighted by what each adds and taken over inverse squares, is 132 cm⁻¹.", "Optical vibrations at Γ, without the longitudinal shift, run from 62 to 604 cm⁻¹, and number 27. The lowest optical vibration's kinetic energy is 34% Sr, 32% Ga, 19% Ba and 13% Ge, and the highest one's 89% N and 11% Ga. With the field that a long polar wave brings, the highest frequency in any direction is 645 cm⁻¹.", "The remaining notes are on the crystal's structure and ground state.", "In r²SCAN+rVV10, a gap as narrow as this crystal's is often half the real one, or less."]}, "run_times": {"this_property": ["r²SCAN+rVV10 finite-difference Γ-point phonons with their ground state (10 atoms, 144 k-points): 2.5 min on 16 vCPUs (Intel Xeon).", "r²SCAN DFPT permittivity and Born charges with their ground state (10 atoms, 144 k-points, further k-points of its own for the field's response): 3.7 min on 16 vCPUs (Intel Xeon).", "Together these used 1.7 vCPU-hours."]}}